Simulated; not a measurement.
{"formula": "CrO", "space_group": "Cccm", "property": "relaxed structure and formation energy", "method": {"name": "r²SCAN+U (U = 1 eV on Cr)", "program": "dft", "known_error": "On oxides and halides with a U in our tests, it missed measured formation enthalpies by 0.03 eV per atom and volumes by 1% on average. Its competing phases and elements may have used one too. Put on one zero, their energies agreed within 0.13 meV per atom in nine of ten, but about one magnetic run in fifty ended in another state."}, "notes": ["A learned potential took the relaxation's first steps, and DFT finished it. No distortion of lower symmetry was looked for, except any that an order of spins or orbitals brings, so the crystal may be unstable against one.", "The hull is built from a list of measured and predicted phases of these elements, in the same method. Most of those were relaxed by a learned potential and then loosely by DFT, which in a few left the potential's cell as it was.", "The energies of the metals with a U, and of O₂, F₂ and Cl₂, each have a shift that is fitted to measured formation enthalpies.", "The formation energy is relative to Cr's fitted energy and O₂'s fitted energy.", "Its gap is called direct or indirect in the zone of the magnetic cell, which is twice as large as the crystal's primitive cell and folds its bands.", "In our tests on oxides, the gap in r²SCAN with a U missed measured ones by 0.5 eV on average, and was about as often too wide as too narrow.", "r²SCAN+U can choose the wrong magnetic order, or give one to a crystal that really has none."], "caution": "Some of these results are doubtful; see the notes after them.", "values": {"formation_energy_eV_per_atom": -1.9, "energy_above_hull_meV_per_atom": 79, "band_gap_eV": 1.74, "gap_is_direct": true, "least_direct_gap_eV": 1.74, "density_g_per_cm3": 4.8, "volume_Å3_per_atom": 11.75, "magnetic_order": "antiferromagnetic", "kind_of_order_is_decided_in_this_method": true, "net_moment_μB_per_formula_unit": 0.0, "dimensions_of_bonding": 3, "is_polar": false, "nearest_neighbours_Å": {"Cr–O": 2.0}, "neighbours": {"Cr": "4 O at 2.00 Å and 4 Cr at 2.96 Å [CrO₄ square, angles 84 to 96°]", "O": "4 Cr at 2.00 Å"}, "lowest_mixture_of_other_formulas": [{"formula": "Cr2O3", "space_group": "R-3c", "share_of_atoms": 0.833, "formation_energy_eV_per_atom": -2.375, "structure_is_from": "the Materials Project"}, {"formula": "Cr", "share_of_atoms": 0.167}], "energy_above_that_mixture_meV_per_atom": 79}, "structure": {"cell": {"a": 4.144, "b": 4.237, "c": 5.355}, "sites": [["Cr", "4e", 0.25, 0.25, 0], ["O", "4a", 0, 0, 0.25]], "relaxed_in": "r²SCAN+U (U = 1 eV on Cr)", "before_relaxation": {"source": "a calculated one from the Materials Project", "space_group": "C2/c", "cell": {"a": 3.959, "b": 4.7, "c": 5.424, "beta": 93.43}, "sites": [["Cr", "4c", 0.25, 0.25, 0], ["O", "4e", 0, 0.0165, 0.25]]}}, "notes_on_the_results": {"notes": ["The crystal's relaxation began in space group C2/c with 4 atoms in the primitive cell, and ended within 0.03 Å of the higher symmetry of space group Cccm.", "Through its 4 O, Cr shares edges with 2 Cr, and corners with 8 Cr (Cr–O–Cr 116 to 117°).", "Another structure of this formula, one from the Materials Project in space group P4_2/mmc, is level with the crystal, and has nearly the same volume.", "The lowest calculated mixture of competing phases rests on the fitted energy of Cr, with which that metal's compounds are usually off by 0.1 eV for each of its atoms, and seldom by over 0.3. Alloys and other metal-rich compounds of Cr are left out in r²SCAN+U, and one of them might lower the mixture.", "In rougher runs, whose k-points may differ, another magnetic order lies only 0.2 meV per Cr above the one that is given, and has a gap in r²SCAN+U that is about 0.5 eV wider.", "Occupations of the d shells' natural orbitals, out of 1 for each spin, with U = 1 eV on Cr: Cr, majority 0.98 × 3, 0.83, 0.29 and minority 0.21, 0.12, 0.08, 0.06, 0.05.", "The electrons with a U may settle in several states, and this is the lowest that a search found in this cell."]}, "run_times": {"relaxation_and_ground_state": ["The learned potential PET-OMat, first guess at the structure, which DFT may not use (4 atoms): 10 s on 4 vCPUs (Intel Xeon).", "r²SCAN+U single point, 15 runs (spin-polarised): from 6 s (4 atoms, 192 k-points) to 18 s (4 atoms, 605 k-points, light settings) on 4 vCPUs (AMD EPYC), summing to 3.0 min.", "r²SCAN+U single point, 5 runs (spin-polarised, light settings): from 9 s to 11 s (both of those: 16 atoms, 128 k-points) on 16 vCPUs (AMD EPYC), summing to 48 s.", "r²SCAN+U search for the lowest filling of the orbitals, 2 runs (spin-polarised, light settings): 4 s (8 atoms, 36 k-points) and 9 s (4 atoms, 75 k-points) on 4 vCPUs (AMD EPYC).", "r²SCAN+U relaxation, 6 runs (spin-polarised): from 9 s (8 atoms, 96 k-points, 2 steps) to 43 s (4 atoms, 4,356 k-points, 5 steps) on 16 vCPUs (AMD EPYC), summing to 1.8 min.", "r²SCAN+U single point with band energies, 3 runs (8 atoms, 392 k-points, spin-polarised): from 7 s (bands at 9 k-points) to 12 s (bands at 193 k-points) on 16 vCPUs (AMD EPYC), summing to 28 s.", "Together these used 62 vCPU-minutes."]}}